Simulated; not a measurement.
{"formula": "Ba2Pt", "space_group": "P-3m1", "property": "relaxed structure and formation energy", "method": {"name": "r²SCAN+rVV10", "program": "our DFT code", "known_error": "On layered crystals in our tests, it missed measured formation enthalpies by 0.08 eV per atom and volumes by 1.9% on average. Its competing phases and elements may have used any of our builds. Put on one zero, their energies agreed within 0.13 meV per atom in nine of ten, but about one magnetic run in fifty ended in another state."}, "notes": ["A learned potential took the relaxation's first steps, and DFT finished it. No distortion of lower symmetry was looked for, except any that an order of spins or orbitals brings, so the crystal may be unstable against one.", "The values with spin–orbit coupling rest on a further run, with no atom moved. All the others leave it out. In our tests on six compounds, our DFT code and VASP differed by 0.01 eV per atom on average in the coupling's effect on the formation energy.", "The hull is built from a list of measured and predicted phases of these elements, in the same method. Most of those were relaxed by a learned potential and then loosely by DFT, which in a few left the potential's cell as it was.", "In our tests the cohesive energies of 22 transition metals missed by 0.4 eV per atom on average, and a compound carries its elements' errors in proportion.", "The states at the Fermi level are averaged over about 0.1 eV.", "The formation energy is relative to bcc Ba and fcc Pt."], "structure": {"cell": {"a": 4.537, "c": 7.51}, "sites": [["Ba", "2d", "1/3", "2/3", 0.2238], ["Pt", "1a", 0, 0, 0]], "relaxed_in": "r²SCAN+rVV10", "before_relaxation": {"source": "a calculated one from the Alexandria database", "space_group": "P-3m1", "cell": {"a": 4.634, "c": 7.49}, "sites": [["Ba", "2d", "1/3", "2/3", 0.2253], ["Pt", "1a", 0, 0, 0]]}}, "values": {"formation_energy_eV_per_atom": -0.668, "energy_above_hull_meV_per_atom": 0, "cohesive_energy_eV_per_atom": 4.19, "band_gap_eV": 0.0, "states_at_fermi_level_per_eV_per_atom": 0.44, "unenhanced_sommerfeld_coefficient_mJ_per_K2_per_mol_of_atoms": 1.04, "density_g_per_cm3": 5.83, "volume_Å3_per_atom": 44.62, "magnetic_order": "none", "formation_energy_with_spin_orbit_eV_per_atom": -0.617, "band_gap_with_spin_orbit_eV": 0.0, "states_at_fermi_level_with_spin_orbit_per_eV_per_atom": 0.45, "dimensions_of_bonding": 2, "is_polar": false, "nearest_neighbours_Å": {"Ba–Pt": 3.11}, "neighbours": {"Ba": "3 Pt at 3.11 Å", "Pt": "6 Ba at 3.11 Å [octahedron, angles 86 to 94°]"}, "lowest_mixture_of_other_formulas": [{"formula": "Ba3Pt2", "space_group": "R-3", "share_of_atoms": 0.556, "formation_energy_eV_per_atom": -0.743, "structure_is_by_analogy": true}, {"formula": "Ba3Pt", "space_group": "R-3", "share_of_atoms": 0.444, "formation_energy_eV_per_atom": -0.534, "structure_is_from": "our own calculations"}], "energy_above_that_mixture_meV_per_atom": -18}, "notes_on_the_results": {"notes": ["The strongest bonds, judged by their lengths, form layers, and the shortest contact between those is Ba–Ba at 4.91 Å.", "Another structure of this formula, one from Alexandria in space group R-3m, lies 1 meV per atom below the crystal, which counts as a tie, and has nearly the same volume.", "No lower state came from starting with parallel spins."]}, "run_times": {"relaxation_and_ground_state": ["The learned potential PET-MAD, first guess at the structure, which DFT may not use (3 atoms): 15 s on 4 vCPUs (AMD EPYC).", "Our DFT code, r²SCAN+rVV10 single point, 4 runs (3 atoms): from 8 s (75 k-points, spin-polarised) to 15 s (288 k-points, spin-polarised, light settings) on 4 vCPUs (AMD EPYC), summing to 42 s.", "Our DFT code, r²SCAN+rVV10 relaxation (3 atoms, 320 k-points, 5 steps): 13 s on 4 vCPUs (AMD EPYC).", "Our DFT code, r²SCAN+rVV10 relaxation (3 atoms, 1,944 k-points, 4 steps): 16 s on 16 vCPUs (AMD EPYC).", "Our DFT code, r²SCAN+rVV10 single point with band energies (3 atoms, 450 k-points, bands at 202 k-points): 22 s on 4 vCPUs (AMD EPYC).", "Our DFT code, r²SCAN+rVV10 single point with density of states (3 atoms, 1,352 k-points): 32 s on 4 vCPUs (AMD EPYC).", "Our DFT code, r²SCAN+rVV10+SOC single point with density of states (3 atoms, 1,352 k-points): 13 s on 16 vCPUs (AMD EPYC).", "Together these used 16 vCPU-minutes."]}}